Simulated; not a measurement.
{"guest": "O", "face": "θ-CuAl₂(001)", "about": "O in place of Al, from the face inwards. That bears on whether it gathers at the face of a growing film of CuAl2, or is buried in it. The face was cut from the crystal with a = 6.04, c = 4.87 Å, with Al outermost.", "method": "Plane-wave PAW DFT in VASP 6.6.1, with its usual datasets at 450 eV. rev-vdW-DF2 made the structures, from the proposals of the learned potential PET-MAD. RPBE, BEEF-vdW and r²SCAN+rVV10 are single points on those, with all lengths scaled to each one's own lattice. The face is an ideal one, in a small cell with no other defect, and energies are electronic unless they say otherwise. The slab is Al48Cu20, 11.9 Å thick with its lowest 24 atoms held, in a cell of 0.73 nm² by 25.7 Å. Its k-mesh is 3×3 for structures and 4×4 shifted for energies, which are extrapolated from a Gaussian smearing of 0.2 eV, and have a dipole correction. The slab's runs have no spin, and each state was tested for a magnet from one start in rev-vdW-DF2. Against rev-vdW-DF2's, lengths are +1.1% in RPBE, +0.4% in BEEF-vdW, -1.1% in r²SCAN+rVV10. The guest is counted from H2O less H2, in the gas, and the atom that it replaces from solid Al, which needn't be in equilibrium with this compound.", "search": "One Al atom was replaced in each of 3 of its planes. At each site, PET-MAD relaxed 32 starts up to 1.5 Å off the site, and DFT the lowest one or two that stayed within 2.4 Å of it and left the other atoms on theirs. Any structure in which whole planes of the film had slid was set aside, even if lower, since these values are for the unfaulted film. The guest may be lower between the atoms, on top of the face, or where a neighbour has filled the site, none of which is sought here, and nor is any barrier.", "known_errors": ["Our check against measurements, mostly quoted ones, had only lone atoms in pure metals, with no halogen and only two on a lattice site. It added the interstitials' zero-point energies. For the deepest H's energy against the enthalpy of solution in the bulk, in 14 cases (H), rev-vdW-DF2 was off by a mean 0.11 eV (24% of their mean size), and by 21% in the changes between them, which met our mark. The first figure is 42% in RPBE, 52% in BEEF-vdW and 23% in r²SCAN+rVV10. For the face's state against the deepest, beside the enthalpy of segregation, in 15 cases (C, S, Si and H), rev-vdW-DF2 was off by a mean 0.29 eV (23% of their mean size), and by 56% in the changes between them, which missed our mark. The first figure is 25% in RPBE, 25% in BEEF-vdW and 30% in r²SCAN+rVV10. Those on a lattice site were off by 0.70 eV (50%) and 0.75 eV (79%), against measurements that we had marked beforehand as weak.", "In random samples, the differences between a case's states and tops moved by a mean 0.01 eV (1% of their mean size) and at most 0.10 eV, in 174 cases, with two more k-points each way in rev-vdW-DF2. Lone atoms' formation energies then moved by a mean 0.01 eV (1% of their mean size) and at most 0.14 eV, in 171 cases. The Bader charges' grid wasn't tested.", "Our DFT code, a second code with its own datasets, differed on the energies between states and tops by a mean 0.02 eV (1% of their mean size) and at most 0.14 eV, in 122 cases, and in r²SCAN+rVV10 by a mean 0.02 eV (1% of their mean size) and at most 0.15 eV, in 122 cases. It didn't repeat the formation energies.", "On lattice sites, a larger slab moved those differences in rev-vdW-DF2 by a mean 0.11 eV (13% of their mean size) and at most 0.53 eV, in 18 cases, and the formation energies by a mean 0.09 eV (5% of their mean size) and at most 0.59 eV, in 20 cases.", "Between the atoms, a larger slab moved those differences in rev-vdW-DF2 by a mean 0.08 eV (4% of their mean size) and at most 0.37 eV, in 9 cases, and the formation energies by a mean 0.05 eV (4% of their mean size) and at most 0.20 eV, in 9 cases.", "With three times the starts, on the same potential, 1 of 119 states and 1 of 15 tops were new or over 0.05 eV lower."], "sites": [{"site_under_the_outermost_atoms_Å": 0.0, "the_guest_lies": "beside or over the vacancy, rather than in it", "formation_energy_eV": {"rev-vdW-DF2": -0.92, "RPBE": -0.39, "BEEF-vdW": -0.85, "r²SCAN+rVV10": -0.85, "range": "0.53 eV, 70% of their mean size", "signs": "agree"}, "energy_over_that_at_4.7_Å_eV": {"rev-vdW-DF2": -0.32, "RPBE": -0.28, "BEEF-vdW": -0.4, "r²SCAN+rVV10": -0.28, "range": "0.12 eV, 38% of their mean size", "signs": "agree"}, "in_rev-vdW-DF2": {"move_off_the_site_Å": 1.88, "height_over_the_clean_face's_outermost_atoms_Å": -1.44, "nearest_neighbours_Å": {"Al": [1.8, 1.8, 1.86]}, "bader_charge_e": -1.75, "largest_move_of_a_film_atom_Å": 0.23, "it_and_its_neighbours_Å": "O 0.00 0.00 -1.44; Al 0.10 1.57 -2.31; Al 0.10 -1.57 -2.31; Al 1.25 0.00 -0.05"}}, {"site_under_the_outermost_atoms_Å": 2.3, "the_guest_lies": "beside or over the vacancy, rather than in it", "formation_energy_eV": {"rev-vdW-DF2": -0.52, "RPBE": 0.01, "BEEF-vdW": -0.34, "r²SCAN+rVV10": -0.47, "range": "0.53 eV, 158% of their mean size", "signs": "too near zero to tell"}, "energy_over_that_at_4.7_Å_eV": {"rev-vdW-DF2": 0.08, "RPBE": 0.13, "BEEF-vdW": 0.11, "r²SCAN+rVV10": 0.1, "range": "0.05 eV, 48% of their mean size", "signs": "agree"}, "in_rev-vdW-DF2": {"move_off_the_site_Å": 1.95, "height_over_the_clean_face's_outermost_atoms_Å": -3.73, "nearest_neighbours_Å": {"Al": [1.81, 1.81, 1.86]}, "bader_charge_e": -1.73, "largest_move_of_a_film_atom_Å": 0.42, "it_and_its_neighbours_Å": "O 0.00 0.00 -3.73; Al 0.00 -1.55 -4.66; Al 0.00 1.55 -4.66; Al 1.26 0.00 -2.36"}}, {"site_under_the_outermost_atoms_Å": 4.7, "the_guest_lies": "beside or over the vacancy, rather than in it", "formation_energy_eV": {"rev-vdW-DF2": -0.6, "RPBE": -0.11, "BEEF-vdW": -0.45, "r²SCAN+rVV10": -0.57, "range": "0.49 eV, 113% of their mean size", "signs": "agree"}, "in_rev-vdW-DF2": {"move_off_the_site_Å": 1.92, "height_over_the_clean_face's_outermost_atoms_Å": -6.09, "nearest_neighbours_Å": {"Al": [1.82, 1.82, 1.86]}, "bader_charge_e": -1.73, "largest_move_of_a_film_atom_Å": 0.18, "it_and_its_neighbours_Å": "O 0.00 0.00 -6.09; Al -0.02 -1.53 -7.07; Al -0.02 1.53 -7.07; Al -1.26 0.00 -4.72"}}], "doubts": ["Some of these results are doubtful; see the notes after them."], "notes_on_the_results": {"doubts": ["The state at 0.0 Å isn't the lowest that was found. A structure with the guest over 2.4 Å from the site lies 0.52 eV lower, in rev-vdW-DF2 on the structures' mesh, and such structures weren't sought for themselves.", "The state at 2.3 Å isn't the lowest that was found. A structure with the guest over 2.4 Å from the site lies 0.29 eV lower, in rev-vdW-DF2 on the structures' mesh, and such structures weren't sought for themselves."]}, "run_times": ["rev-vdW-DF2 single points on a crystal at several volumes in VASP, 2 runs (1 to 6 atoms): 364 to 532 s each on 16 vCPUs (AMD EPYC).", "RPBE single points on a crystal at several volumes in VASP, 2 runs (1 to 6 atoms): 19 to 125 s each on 16 vCPUs (AMD EPYC).", "BEEF-vdW single points on a crystal at several volumes in VASP, 2 runs (1 to 6 atoms): 347 to 625 s each on 16 vCPUs (AMD EPYC).", "r²SCAN+rVV10 single points on a crystal at several volumes in VASP, 2 runs (1 to 6 atoms): 100 to 693 s each on 16 vCPUs (AMD EPYC).", "a search with the learned potential PET-MAD, 4 runs (68 atoms): 65 to 147 s each on 16 vCPUs (AMD EPYC).", "rev-vdW-DF2 relaxation of a slab in VASP, with the learned potential PET-MAD choosing the steps, 9 runs (68 atoms): 746 to 1,332 s each on 16 vCPUs (AMD EPYC, Intel Xeon).", "rev-vdW-DF2 single point on a slab in VASP, with Bader's charges by critic2, 4 runs (68 atoms): 410 to 645 s each on 16 vCPUs (AMD EPYC).", "RPBE, BEEF-vdW and r²SCAN+rVV10 single points on a slab in VASP, 4 runs (68 atoms): 1,964 to 3,635 s each on 16 vCPUs (AMD EPYC, Intel Xeon).", "rev-vdW-DF2 test for spin in VASP, 4 runs (68 atoms): 1,431 to 2,157 s each on 16 vCPUs (AMD EPYC).", "rev-vdW-DF2 relaxation of a molecule, and its single points in four functionals, in VASP, 2 runs (2 to 3 atoms): 132 to 209 s each on 16 vCPUs (AMD EPYC)."]}